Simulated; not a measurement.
{"material": "amorphous SiO₂/largely crystalline HfO₂ with an oxide layer of 50% Al and 50% P", "family": "dipole layers between amorphous silica and largely crystalline hafnia", "design": {"dopant": "P", "codopant": "Al", "share": 50}, "added_cations_1e14_per_cm2": {"Al": 3.63, "P": 3.63}, "method": "Learned potentials made this structure. NEP89 quenched the two films, and PET-MAD relaxed them, and then, with every mass set to 25 u, melted the middle of the stack at 5000 K, held it at 3200 K for 4.5 ps, cooled it to 1400 K in 9 ps and then to 100 K, and relaxed it. r²SCAN at 500 eV (PAW, Γ point, dipole correction) then relaxed it for up to 12 steps, towards 0.12 eV/Å. Atoms tagged 0 stayed where the potentials put them, and those tagged 2 moved as one body. The undoped stacks' and crystalline oxides' values were calculated beforehand in the DFT code, with the same PAW files. A threshold shift is the vacuum step of a blank, which is the same stack with a layer of HfO₂, less this stack's. In trials with P alone, no chain of bonds joined the silica to the hafnia in 3 of 16 cells. The shift of such a cell is that of two separate faces with the oxide between them, and not of a bonded gate stack.", "check_against_measurements": "This method missed its check: for six elements, differences between mean shifts were 0.32 V off, where 0.25 was allowed and predicting no change gives 0.44. That supports a large change's direction, and not its size. The other quantities are unchecked. Measured with Al alone, in other stacks: +40 mV for each 10¹⁴/cm² (Suarez-Segovia et al., IEEE Electron Device Letters), and +0.12 V for 0.56 nm of its oxide (Zheng et al., IEEE Transactions on Electron Devices, 2022). No measured shift was compared for P.", "limits": "There is no silicon channel, gate metal or fixed charge, and the layer was put at the interface by hand. The potentials have no explicit long-range electrostatics. PET-MAD's energies favour large dipoles more than r²SCAN's do, so it probably exaggerates differences between layers. The slab's free faces can set its gap. The melt's height is fixed by an assumed volume for each oxide, which the added thickness mostly repeats.", "note": "This is one small glass. Its step scatters from glass to glass by 0.6 to 1.2 V, depending on the layer, so only the mean of many is a prediction. A state's shares are as the DFT code divides it among the atoms, and another division would give other shares.", "zero_of_the_shifts": "The blank only adds HfO₂ to HfO₂, which should shift nothing, yet its vacuum step lies 0.26 ± 0.05 V from that of the stack with no layer, for an unknown cause. So the zero of these shifts is unsure by about that much, and those from the blank were mostly more negative than the measured ones. This layer's mean shift is negative from the blank and positive from the stack with no layer, so the calculation doesn't show which way it moves a threshold.", "threshold_shift_of_all_cells_V": {"mean": -0.025, "standard_error": 0.11, "cells": 124, "mean_from_the_stack_with_no_layer": 0.246}, "r2SCAN": {"vacuum_step_hafnia_less_silica_eV": -1.849, "slab_gap_eV": 3.842, "highest_filled_state_shares": {"O": 0.95, "Si": 0.0, "Hf": 0.0, "P": 0.05, "Al": 0.0}, "lowest_empty_state_shares": {"O": 0.41, "Si": 0.0, "Hf": 0.59, "P": 0.0, "Al": 0.0}, "threshold_shift_V": 0.058, "largest_force_left_eV_per_angstrom": 0.05, "dopants": {"Al": {"effective_coordination_number": 3.91, "oxygen_bond_angstrom": 1.76, "share_of_its_oxygens_on_Si": 0.14, "share_of_its_oxygens_on_Hf": 0.57}, "P": {"effective_coordination_number": 3.93, "oxygen_bond_angstrom": 1.544, "share_of_its_oxygens_on_Si": 0.31, "share_of_its_oxygens_on_Hf": 0.38}}, "Si_O_Si_bridges": 44, "oxygens_on_one_Si": 8, "O_O_bonds": 0}, "structure_from_the_learned_potentials": {"cell_angstrom": [10.5, 10.5, 30.0], "elements": "O O Si O Si O Si O O O O Si O Si O O Si O O O O O O Si O O O O Si O O O Si Si Si O O Si O O Si O Si O O Si Si O O Si O Si Si O Si Si O O O O O O O O O O O Si O O Si Si Hf O O Hf O Hf Hf O O O O O O Hf O Hf O O O O O Hf Hf O Hf Hf O O Hf Hf O O Hf Hf Hf O O Hf O Hf O O O O O O Hf Hf O O O Hf O Hf O O O O O O O O O O O O Hf O O O Hf Hf P O Al O O O O O O O O O O O O O Al O O Al P P Al P", "tags": "111000110001001010101111110011110111101001001100010100001011100110110101222222112212222211212222122111211211212111222212121211211121111121121121111111111111111111111111", "positions_angstrom": [[7.465, 3.284, 10.737], [3.359, 5.399, 10.19], [0.544, 6.197, 11.136], [10.055, 2.446, 9.281], [4.059, 4.326, 6.331], [10.076, 6.903, 8.122], [4.434, 5.931, 11.26], [8.549, 1.415, 12.648], [9.13, 8.247, 6.244], [6.52, 6.773, 8.086], [8.006, 0.011, 6.176], [4.423, 8.87, 11.011], [5.602, 4.932, 6.265], [1.937, 6.441, 6.023], [1.195, 7.27, 10.088], [5.473, 0.71, 6.913], [7.815, 4.08, 14.721], [7.048, 4.171, 8.318], [6.947, 5.465, 14.896], [9.766, 10.467, 8.029], [8.828, 0.285, 10.379], [5.714, 8.315, 10.255], [3.564, 9.584, 9.821], [3.032, 0.631, 9.738], [4.909, 3.349, 9.619], [9.803, 6.902, 11.876], [3.003, 5.303, 5.485], [2.064, 6.485, 7.648], [9.006, 0.025, 11.949], [7.353, 3.563, 13.28], [2.078, 3.257, 9.628], [4.051, 5.159, 12.677], [3.913, 1.186, 6.757], [8.346, 7.608, 11.754], [6.365, 4.055, 9.83], [4.626, 9.897, 12.24], [1.603, 5.733, 12.311], [9.46, 9.825, 6.539], [5.894, 5.438, 10.682], [7.665, 1.368, 8.37], [1.809, 9.397, 6.28], [8.029, 7.558, 10.144], [6.841, 5.403, 7.262], [6.835, 9.361, 8.289], [8.269, 9.14, 12.287], [0.561, 3.272, 10.234], [6.793, 7.977, 9.144], [0.389, 10.054, 5.755], [3.007, 0.001, 6.048], [4.684, 1.05, 12.238], [3.948, 2.685, 6.038], [3.454, 4.044, 9.323], [1.074, 7.456, 8.483], [0.328, 6.162, 5.718], [9.141, 1.09, 9.045], [9.542, 6.713, 6.596], [2.103, 1.068, 13.109], [3.537, 4.511, 7.811], [3.839, 1.444, 10.889], [6.2, 1.415, 11.85], [0.109, 4.825, 10.389], [3.166, 1.264, 8.203], [1.465, 8.93, 7.843], [0.519, 2.54, 11.674], [3.948, 7.436, 11.616], [2.218, 7.992, 5.518], [0.051, 10.366, 12.311], [7.39, 2.43, 12.14], [8.254, 5.712, 6.482], [1.532, 0.591, 10.354], [6.946, 0.243, 7.419], [1.109, 1.018, 11.898], [9.87, 8.828, 24.078], [2.866, 2.33, 22.509], [8.115, 4.734, 24.505], [8.118, 0.92, 22.99], [9.864, 2.333, 22.506], [4.617, 0.92, 22.993], [2.847, 6.692, 16.397], [4.685, 3.524, 20.09], [2.866, 7.578, 22.493], [1.118, 9.972, 24.51], [7.739, 4.006, 20.674], [8.121, 9.977, 24.51], [9.868, 5.051, 22.69], [6.368, 8.829, 24.082], [6.366, 10.305, 22.7], [1.12, 6.166, 22.973], [2.75, 6.29, 18.683], [8.197, 1.288, 20.848], [4.614, 9.976, 24.515], [8.041, 6.759, 20.646], [9.873, 7.579, 22.49], [2.868, 3.584, 24.091], [6.367, 3.587, 24.086], [8.116, 2.291, 24.462], [2.869, 2.393, 20.404], [9.866, 3.585, 24.088], [9.869, 10.305, 22.694], [9.958, 6.258, 19.04], [6.2, 1.672, 16.935], [8.158, 5.118, 19.124], [4.619, 2.289, 24.466], [7.01, 9.336, 19.635], [6.528, 2.408, 20.339], [1.118, 0.919, 22.988], [10.072, 2.167, 20.438], [4.386, 8.886, 19.803], [1.118, 7.53, 24.448], [10.025, 7.829, 20.239], [1.118, 4.728, 24.506], [1.063, 4.973, 19.27], [1.183, 6.332, 20.844], [4.538, 1.074, 20.948], [6.368, 5.052, 22.685], [8.121, 7.536, 24.444], [6.363, 2.331, 22.506], [2.87, 5.049, 22.692], [2.826, 7.657, 20.352], [8.118, 6.169, 22.971], [4.171, 5.393, 16.617], [4.619, 4.733, 24.506], [10.207, 1.26, 18.678], [2.868, 8.827, 24.08], [1.231, 1.132, 20.918], [4.491, 4.797, 18.473], [1.114, 2.286, 24.463], [4.538, 6.464, 20.846], [6.956, 8.601, 17.319], [4.744, 3.006, 17.314], [6.37, 7.582, 22.492], [1.225, 3.647, 20.715], [1.235, 8.765, 20.023], [6.216, 5.945, 18.864], [9.844, 3.733, 19.043], [9.168, 8.893, 18.673], [4.621, 7.535, 24.444], [2.546, 1.882, 15.882], [6.17, 7.541, 20.289], [2.868, 10.303, 22.697], [9.42, 4.631, 14.729], [0.068, 3.343, 16.464], [4.618, 6.168, 22.971], [9.164, 2.369, 17.538], [2.643, 5.264, 13.364], [4.448, 1.871, 13.591], [5.586, 8.845, 16.119], [6.105, 7.809, 14.778], [2.326, 3.9, 13.913], [2.53, 3.639, 18.506], [7.396, 3.02, 18.406], [3.98, 8.228, 16.558], [7.652, 2.813, 15.783], [7.974, 0.377, 17.59], [8.638, 7.392, 14.934], [0.719, 5.742, 16.437], [7.324, 6.831, 12.802], [5.535, 0.099, 16.078], [2.674, 6.367, 14.412], [5.846, 1.038, 18.827], [4.494, 0.123, 19.454], [8.815, 5.004, 17.059], [3.145, 1.093, 18.765], [2.84, 2.16, 14.23], [7.335, 6.955, 14.418], [10.059, 4.784, 16.164], [3.083, 2.274, 17.405], [7.795, 9.466, 18.277]]}, "structure_after_r2SCAN": {"cell_angstrom": [10.5, 10.5, 30.0], "elements": "O O Si O Si O Si O O O O Si O Si O O Si O O O O O O Si O O O O Si O O O Si Si Si O O Si O O Si O Si O O Si Si O O Si O Si Si O Si Si O O O O O O O O O O O Si O O Si Si Hf O O Hf O Hf Hf O O O O O O Hf O Hf O O O O O Hf Hf O Hf Hf O O Hf Hf O O Hf Hf Hf O O Hf O Hf O O O O O O Hf Hf O O O Hf O Hf O O O O O O O O O O O O Hf O O O Hf Hf P O Al O O O O O O O O O O O O O Al O O Al P P Al P", "tags": "111000110001001010101111110011110111101001001100010100001011100110110101222222112212222211212222122111211211212111222212121211211121111121121121111111111111111111111111", "positions_angstrom": [[7.458, 3.239, 10.696], [3.371, 5.417, 10.159], [0.525, 6.187, 11.115], [10.055, 2.446, 9.281], [4.059, 4.326, 6.331], [10.076, 6.903, 8.122], [4.444, 5.917, 11.242], [8.524, 1.405, 12.649], [9.13, 8.247, 6.244], [6.52, 6.773, 8.086], [8.006, 0.011, 6.176], [4.405, 8.844, 11.001], [5.602, 4.932, 6.265], [1.937, 6.441, 6.023], [1.191, 7.268, 10.088], [5.473, 0.71, 6.913], [7.762, 4.044, 14.632], [7.048, 4.171, 8.318], [6.914, 5.433, 14.847], [9.766, 10.467, 8.029], [8.835, 0.285, 10.381], [5.698, 8.303, 10.243], [3.536, 9.55, 9.816], [3.019, 0.6, 9.716], [4.9, 3.342, 9.622], [9.805, 6.901, 11.88], [3.003, 5.303, 5.485], [2.064, 6.485, 7.648], [8.997, 0.018, 11.95], [7.261, 3.544, 13.204], [2.075, 3.27, 9.64], [4.041, 5.113, 12.639], [3.913, 1.186, 6.757], [8.349, 7.604, 11.746], [6.36, 4.045, 9.817], [4.599, 9.874, 12.23], [1.593, 5.678, 12.259], [9.46, 9.825, 6.539], [5.907, 5.422, 10.678], [7.665, 1.368, 8.37], [1.809, 9.397, 6.28], [8.031, 7.568, 10.141], [6.841, 5.403, 7.262], [6.835, 9.361, 8.289], [8.263, 9.131, 12.294], [0.555, 3.277, 10.231], [6.793, 7.977, 9.144], [0.389, 10.054, 5.755], [3.007, 0.001, 6.048], [4.676, 1.02, 12.195], [3.948, 2.685, 6.038], [3.453, 4.045, 9.32], [1.074, 7.456, 8.483], [0.328, 6.162, 5.718], [9.141, 1.09, 9.045], [9.542, 6.713, 6.596], [2.149, 1.022, 13.032], [3.537, 4.511, 7.811], [3.838, 1.419, 10.849], [6.201, 1.34, 11.789], [0.074, 4.822, 10.368], [3.166, 1.264, 8.203], [1.465, 8.93, 7.843], [0.52, 2.529, 11.667], [3.954, 7.414, 11.626], [2.218, 7.992, 5.518], [0.041, 10.368, 12.317], [7.359, 2.388, 12.09], [8.254, 5.712, 6.482], [1.514, 0.578, 10.321], [6.946, 0.243, 7.419], [1.103, 1.001, 11.863], [9.827, 8.811, 23.952], [2.823, 2.314, 22.384], [8.072, 4.718, 24.379], [8.076, 0.904, 22.864], [9.821, 2.316, 22.381], [4.574, 0.904, 22.867], [2.796, 6.666, 16.319], [4.65, 3.49, 19.986], [2.824, 7.562, 22.367], [1.075, 9.956, 24.384], [7.74, 3.953, 20.555], [8.078, 9.96, 24.385], [9.825, 5.034, 22.565], [6.326, 8.813, 23.956], [6.324, 10.288, 22.575], [1.077, 6.149, 22.847], [2.7, 6.246, 18.568], [8.148, 1.244, 20.74], [4.572, 9.959, 24.39], [8.003, 6.716, 20.535], [9.83, 7.562, 22.365], [2.826, 3.567, 23.965], [6.324, 3.57, 23.96], [8.073, 2.274, 24.336], [2.823, 2.358, 20.28], [9.823, 3.568, 23.963], [9.826, 10.288, 22.569], [9.909, 6.204, 18.919], [6.152, 1.619, 16.81], [8.124, 5.055, 18.996], [4.576, 2.272, 24.341], [6.986, 9.295, 19.537], [6.491, 2.363, 20.213], [1.075, 0.903, 22.863], [10.02, 2.14, 20.311], [4.341, 8.851, 19.677], [1.075, 7.513, 24.323], [9.971, 7.776, 20.113], [1.075, 4.712, 24.381], [1.02, 4.934, 19.139], [1.135, 6.302, 20.719], [4.488, 1.028, 20.825], [6.325, 5.035, 22.559], [8.078, 7.52, 24.318], [6.32, 2.315, 22.38], [2.827, 5.032, 22.567], [2.774, 7.628, 20.224], [8.076, 6.153, 22.845], [4.133, 5.37, 16.513], [4.576, 4.716, 24.381], [10.122, 1.198, 18.58], [2.825, 8.81, 23.955], [1.184, 1.112, 20.797], [4.454, 4.75, 18.349], [1.071, 2.269, 24.338], [4.494, 6.443, 20.72], [6.866, 8.545, 17.238], [4.71, 2.965, 17.216], [6.327, 7.565, 22.366], [1.186, 3.624, 20.59], [1.176, 8.72, 19.901], [6.187, 5.885, 18.75], [9.818, 3.679, 18.902], [9.114, 8.821, 18.521], [4.579, 7.519, 24.318], [2.53, 1.82, 15.782], [6.134, 7.491, 20.153], [2.825, 10.287, 22.571], [9.381, 4.564, 14.603], [0.03, 3.227, 16.298], [4.576, 6.151, 22.846], [9.118, 2.305, 17.405], [2.632, 5.223, 13.309], [4.463, 1.886, 13.527], [5.516, 8.8, 16.028], [6.06, 7.764, 14.708], [2.306, 3.864, 13.865], [2.495, 3.596, 18.39], [7.364, 2.96, 18.301], [3.921, 8.196, 16.49], [7.597, 2.764, 15.674], [7.912, 0.312, 17.458], [8.592, 7.365, 14.914], [0.692, 5.621, 16.342], [7.317, 6.807, 12.766], [5.47, 0.05, 15.975], [2.645, 6.334, 14.347], [5.803, 0.997, 18.71], [4.452, 0.084, 19.327], [8.794, 4.884, 16.933], [3.109, 1.058, 18.651], [2.846, 2.141, 14.147], [7.304, 6.923, 14.373], [10.035, 4.676, 16.033], [3.05, 2.233, 17.297], [7.742, 9.411, 18.16]]}, "run_times": ["melt and quench of 2 cells with the learned potential PET-MAD, 64 runs (168 atoms): 2,604 to 7,128 s each on 4 vCPUs (AMD EPYC, Intel Xeon).", "r²SCAN relaxation, 127 runs (168 atoms): 114 to 1,436 s each on 16 vCPUs (AMD EPYC, Intel Xeon).", "HSE06 single point, 4 runs (168 atoms): 409 to 771 s each on 16 vCPUs (AMD EPYC, Intel Xeon)."]}